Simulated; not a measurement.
{"formula": "MnFeZn6", "space_group": "P4/mmm", "property": "plasma frequency and Fermi velocity", "method": {"name": "r²SCAN", "program": "The DFT code and BoltzTraP2 26.3.1", "known_error": "In our tests on 28 metals, its plasma frequencies missed the measured ones by 13% in the median and were mostly too high, most of all in the magnets Fe and FeSn, at 1.7 and 2.6 times the measured."}, "notes": ["BoltzTraP2 interpolated the bands from 1170 irreducible k-points. The sums over the Fermi surface are at 300 K, without spin–orbit coupling. The plasma frequency is Drude's, unscreened. All electrons are taken to have one mean free path λ, which isn't calculated. Correlations that make electrons heavier are left out.", "These are the figures of the magnetic order that is given, and can change much with that order.", "The remaining notes are on the crystal's structure and ground state.", "r²SCAN puts the magnetic metals Cr, Fe and Co too low in energy beside many of their compounds, so one that has been made can seem unstable, most of all where that element is among its competing phases.", "r²SCAN can give a metal moments that are too large, or that the real one lacks, and can choose the wrong order."], "structure": {"cell": {"a": 5.381, "c": 3.714}, "sites": [["Mn", "1a", 0, 0, 0], ["Fe", "1c", 0.5, 0.5, 0], ["Zn", "2f", 0, 0.5, 0], ["Zn", "4k", 0.2544, 0.2544, 0.5]], "relaxed_in": "r²SCAN", "starting_structure": "a calculated one from the Alexandria database"}, "values": {"plasma_frequency_eV": 6.8, "rms_fermi_velocity_1e5_m_per_s": 8.26, "resistivity_times_mean_free_path_1e-16_ohm_m2": 10.7, "lowest_plasma_frequency_eV": 6.72, "highest_plasma_frequency_eV": 6.96, "resistivity_times_mean_free_path_along_best_axis_1e-16_ohm_m2": 9.75, "resistivity_times_mean_free_path_along_worst_axis_1e-16_ohm_m2": 11.3, "spin_polarisation_of_current_percent": 74}, "ground_state": {"method": "r²SCAN", "program": "dft", "energy_above_hull_meV_per_atom": 4, "magnetic_order": "ferromagnetic"}, "notes_on_the_results": {"notes": ["The plasma frequency is 6.72 eV in the ab plane and 6.96 along c, with a root mean square of 6.80.", "The resistivity times λ is 11.3 × 10⁻¹⁶ Ω m² in the ab plane and 9.75 along c, with a harmonic mean of 10.7.", "The mean plasma frequency is 6.34 eV for the majority spin and 2.46 eV for the minority spin, which add in squares. In these sums the two spins have 0.13 and 0.22 states per eV and atom, with root-mean-square velocities of 12.6 and 3.77 × 10⁵ m/s. With one relaxation time, the current's spin polarisation is 74%, in favour of the majority spin."]}, "run_times": {"this_property": ["r²SCAN single point with band energies, 9 runs (8 atoms, 800 k-points, spin-polarised): from 12 s (bands at 80 k-points) to 22 s (bands at 320 k-points) on 16 vCPUs (AMD EPYC), summing to 2.6 min.", "BoltzTraP2, band interpolation and Boltzmann transport, 4 runs (8 atoms, 10 bands): from 16 s (80 irreducible k-points) to 31 s (1,170 irreducible k-points) on 4 vCPUs (AMD EPYC), summing to 89 s.", "Together these used 48 vCPU-minutes."]}}